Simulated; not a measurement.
{"formula": "BaSr2As2", "space_group": "P-3m1", "property": "Bader charges", "method": {"name": "r²SCAN+rVV10, with Bader's analysis of the density", "program": "our DFT code", "known_error": "In our tests on over 100 crystals, our DFT code's and VASP's mean charges of an element differed by 0.01 e in the median, and by about 0.3 e at most, in perchlorates, where our DFT code's match a calculation with all the electrons."}, "notes": ["A Bader charge is not an oxidation state: in a salt it's usually smaller, and in an alloy it also counts how the atoms share the space.", "Our own script averages the atoms' charges, and gives any maximum of the density on a bond between two like atoms of a non-metal or metalloid to those atoms.", "The remaining notes are on the crystal's structure and ground state.", "The gap in r²SCAN+rVV10 is typically 20 to 30% too narrow, by our tests."], "values": {"mean_charges_e": {"Ba": 1.34, "Sr": 1.37, "As": -2.04}, "mean_basin_volumes_Å3": {"Ba": 30.6, "Sr": 22.8, "As": 51.5}}, "structure": {"cell": {"a": 5.116, "c": 7.905}, "sites": [["Ba", "1a", 0, 0, 0], ["Sr", "2d", "1/3", "2/3", 0.3496], ["As", "2d", "1/3", "2/3", 0.7591]], "relaxed_in": "r²SCAN+rVV10", "starting_structure": "a calculated one from the Alexandria database"}, "ground_state": {"method": "r²SCAN+rVV10", "program": "our DFT code", "energy_above_hull_meV_per_atom": 2, "magnetic_order": "none"}, "run_times": {"this_property": ["Our DFT code, r²SCAN+rVV10 single point with Bader charges (5 atoms, 288 k-points): 13 s on 4 vCPUs (AMD EPYC)."]}}